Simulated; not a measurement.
{"formula": "KCdUCl6", "space_group": "P-31c", "property": "magnetic ground state among collinear orders", "method": {"name": "r²SCAN+U (U = 1 eV on uranium)", "program": "dft", "known_error": "On oxides and halides of Ce and uranium we have tested it on only two measured magnets, which are too few to give its error."}, "notes": ["The moments are spins alone, and a site's is that within a sphere whose radius is about 0.4 of its atom's shortest bond.", "The values with spin–orbit coupling rest on a further run, with no atom moved and the spins started along c. All the others leave it out. A small change in an actinide's spin doesn't show that the coupling matters little.", "The moments on uranium are the spins alone, without the orbital moment, which opposes the spin and is usually as large or larger. The real moments on uranium, and their order, may be quite different, or they may vanish.", "In our tests on UO₂, CeO₂ and CeF₃, the gap in r²SCAN+U was about 1 to 3 eV too narrow (against the measured gaps in Chen and Kaltsoyannis, J. Phys. Chem. C 126, 11426, 2022; Lukens et al., Chemical Science, 2023; and Itoh et al., Journal of Luminescence, 2009).", "With spin–orbit coupling a gap in r²SCAN+U is usually too narrow, so it needn't be nearer the real one than the gap without."], "caution": "Some of these results are doubtful; see the notes after them.", "structure": {"cell": {"a": 7.041, "c": 13.439}, "sites": [["K", "2b", 0, 0, 0], ["Cd", "2c", "1/3", "2/3", 0.25], ["U", "2d", "2/3", "1/3", 0.25], ["Cl", "12i", 0.0144, 0.3725, 0.1363]], "relaxed_in": "r²SCAN+U (U = 1 eV on uranium)", "starting_structure": "a calculated one from the Alexandria database"}, "values": {"magnetic_order": "ferromagnetic", "kind_of_order_is_decided_in_this_method": false, "net_moment_μB_per_formula_unit": 3.0, "magnetisation_T": 0.12, "site_moments_μB": {"U": 2.72}, "with_spin_orbit": {"sizes_of_spin_moments_μB": {"U": 2.61}, "net_spin_moment_μB_per_formula_unit": 2.9}, "without_it_on_the_same_k_points": {"sizes_of_spin_moments_μB": {"U": 2.72}, "net_spin_moment_μB_per_formula_unit": 3.0}, "list_of_orders": [{"order": "parallel spins", "energy_meV_per_magnetic_atom": 0}, {"order": "spins opposed in none of the U–U pairs at 7.04 Å and all at 7.85 Å", "energy_meV_per_magnetic_atom": 0.0}, {"order": "spins opposed in none of the U–U pairs at 7.04 Å and half at 7.85 Å", "energy_meV_per_magnetic_atom": 0.0}, {"order": "spins opposed in 2/3 of the U–U pairs at 7.04 Å and half at 7.85 Å", "energy_meV_per_magnetic_atom": 0.2}]}, "ground_state": {"method": "r²SCAN+U", "program": "dft", "energy_above_hull_meV_per_atom": 42}, "notes_on_the_results": {"notes": ["By their coarse meshes of k-points, the list's energies can be several meV off.", "The magnetic order is undecided, since the lowest states are too close to rank with confidence. One of them has opposed spins and no net moment, and the values are for another. The spins lie 7.0 Å or more apart and hardly couple, so they would be paramagnetic at all but the lowest temperatures.", "This is the lowest state found from seven collinear starts. The list's distances and energies, per U, are from rougher runs with fewer k-points, on the structure relaxed from parallel spins. With the full k-points, and relaxed only where that promised a gain, the best other state lies within 0.1 meV per U of it. The list leaves out further states, from +0.2 up.", "The electrons with a U may settle in several states, and this is the lowest that a search found in this cell. A run that starts from free atoms' orbitals, with high parallel spins, ends instead in a metal. That lies 81 meV per atom above the lowest state that a search of the orbitals finds, with both on a starting guess that a learned potential had relaxed and DFT hadn't."]}}